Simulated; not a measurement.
{"formula": "Sr2NH", "space_group": "R-3m", "property": "elastic stiffness", "method": {"name": "r²SCAN, from the stresses under strains of about 1% with the atoms relaxed, at 0 K", "program": "dft", "known_error": "In our tests of r²SCAN on semiconductors and insulators without moments, the bulk modulus was typically 6% from the measured one (167 crystals), and the shear modulus 4%, mostly too high (57)."}, "notes": ["The constants are the independent ones, in Voigt's notation, with x along a and y in the plane of a and b.", "The first three moduli are a polycrystal's, as Hill's means of Reuss's and Voigt's bounds, and they give the sound speeds and the Debye temperature. The hydrostatic bulk modulus is a single crystal's, in the limit of zero pressure. The minimum conductivity is Cahill's estimate of what vibrations alone would carry in the same solid fully disordered, at high temperature, and isn't the crystal's.", "An elastically stable crystal can still have unstable vibrations.", "The remaining notes are on the crystal's structure and ground state.", "The gap in r²SCAN is typically 20 to 30% too narrow, by our tests."], "values": {"bulk_modulus_GPa": 43.7, "shear_modulus_GPa": 31.4, "young_modulus_GPa": 76.1, "poisson_ratio": 0.21, "elastically_stable": true, "elastic_constants_GPa": {"C11": 108, "C12": 26.2, "C13": 18.8, "C33": 64.0, "C44": 24.7, "C14": -0.7}, "density_g_per_cm3": 3.99, "hydrostatic_bulk_modulus_GPa": 42.1, "bulk_modulus_bounds_GPa": [42.1, 45.3], "shear_modulus_bounds_GPa": [30.4, 32.5], "universal_anisotropy_index": 0.42, "bulk_over_shear_modulus": 1.39, "young_moduli_along_x_y_z_GPa": [98.3, 98.3, 58.7], "linear_compressibilities_along_x_y_z_per_TPa": [5.73, 5.73, 12.3], "longitudinal_sound_speed_km_per_s": 4.63, "transverse_sound_speed_km_per_s": 2.81, "mean_sound_speed_km_per_s": 3.1, "debye_temperature_K": 341, "minimum_lattice_thermal_conductivity_W_per_m_K": 0.78}, "structure": {"cell": {"a": 3.806, "c": 18.932}, "sites": [["Sr", "6c", 0, 0, 0.2615], ["N", "3a", 0, 0, 0], ["H", "3b", 0, 0, 0.5]], "relaxed_in": "r²SCAN", "starting_structure": "a calculated one from the Materials Project"}, "ground_state": {"method": "r²SCAN", "program": "dft", "energy_above_hull_meV_per_atom": 0, "magnetic_order": "none"}, "run_times": {"this_property": ["r²SCAN relaxation in a fixed cell for the elastic constants, 5 runs (4 atoms, 256 k-points): from 4 s (1 step) to 9 s (3 steps) on 4 vCPUs (Intel Xeon), summing to 40 s."]}}